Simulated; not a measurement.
{"formula": "CaCu3Ga2Ta2O12", "space_group": "Pn-3", "property": "lattice thermal conductivity", "of": {"temperature_K": 600}, "method": {"name": "the phonons' Boltzmann equation with three-phonon, four-phonon and isotope scattering but none by spins, and wave-like tunnelling between branches, on forces from r²SCAN", "program": "The DFT code, phono3py 4.13 and FourPhonon 1.3, with our own scripts for the force constants", "known_error": "In our test of r²SCAN near 300 K on 44 crystals that are bonded in three dimensions, it lay typically 13% above single crystals' measured values and 50% above polycrystals', and one in ten was off by a factor of 2. None of those was a metal or a magnet, or held hydrogen."}, "notes": ["The crystal is taken as perfectly ordered, and any mixing of its elements on one kind of site, as in a solid solution, would usually lower the conductivity, and greatly if their masses differ widely.", "The conductivity is a mean over directions, for the perfect lattice as it is at 0 K, whether or not that survives to this temperature.", "The force constants were fitted to the forces in 36 randomly displaced supercells, with Born charges found by perturbation theory with PBEsol+U, on the crystal as relaxed in that, with a U of 7 eV on Cu.", "The forces are those of the antiferromagnetic state that was calculated, at 0 K. Heat that the spins carry is left out, and so is their scattering of phonons. That scattering would lower the lattice's part, above all where the spins are disordered. In our test at 300 K, MnF₂, MnO and MnTe, and NiO and Fe₂O₃ with a U, came out at 0.7 to 1.4 times their measured conductivities, but Cr₂O₃ at 3.4 times.", "The strongest bonds set the cubic forces' share, which says little of a loosely held atom.", "The carriers' medians are weighted by the heat that each mode carries, and that of the free path needn't be the product of the other two. These medians follow whichever modes still carry the heat, so more scattering can raise them.", "Branches are counted from the lowest at each wavevector.", "The phonons' mesh has 125 wavevectors, and a listed mode's share of the heat is that of all its equivalent wavevectors together. The modes nearest Γ also stand for the longer waves that the mesh misses, so their shares, and those of the lowest frequencies, depend on the mesh.", "Tunnelling between branches is in the conductivity, and is left out of the shares of the heat and of the medians.", "The heat capacity and the diffusivity too are the vibrations' alone.", "Wavevectors q are in the reciprocal axes of the conventional cell.", "The values leave out spin–orbit coupling.", "The remaining notes are on the crystal's structure and ground state.", "r²SCAN can choose the wrong magnetic order, or give one to a crystal that really has none."], "caution": "The crystal's structure or ground state is in some doubt; see the notes after the results.", "values": {"conductivity_W_per_m_K": 3.9, "isotopically_pure_conductivity_W_per_m_K": 3.9, "conductivity_in_100_nm_grains_W_per_m_K": 3.0, "frequency_below_which_heat_is_carried_in_100_nm_grains_cm-1": {"50%": 73, "90%": 241}, "percent_of_heat_by_the_lowest_three_branches_in_100_nm_grains": 70, "lattice_thermal_diffusivity_mm2_per_s": 1.0, "isochoric_heat_capacity_MJ_per_m3_K": 3.71, "heat_carriers": {"median_free_path_nm": 25, "median_speed_km_per_s": 3.4, "median_lifetime_ps": 6.4, "percent_of_heat_capacity_that_carries_half_the_heat": 0.39}, "frequency_below_which_heat_is_carried_cm-1": {"50%": 63, "90%": 172}, "percent_of_heat_by_frequency_cm-1": {"0 to 50": 36, "50 to 100": 44, "100 to 150": 8, "150 to 200": 3, "200 to 250": 2, "250 to 300": 1, "300 to 350": 2, "over 350": 4}, "percent_of_heat_by_branch": {"1": 31, "2": 26, "3": 20, "4": 2, "5": 1, "6": 1, "7 to 120": 18}, "modes_that_carry_the_most_heat": [{"branch": 3, "at": "q = (1/5, 0, 0)", "equivalent_wavevectors": 6, "frequency_cm-1": 63, "speed_km_per_s": 6.8, "lifetime_ps": 7.8, "percent_of_heat": 10.7}, {"branch": 1, "at": "q = (1/5, 0, 0)", "equivalent_wavevectors": 6, "frequency_cm-1": 33, "speed_km_per_s": 3.5, "lifetime_ps": 28, "percent_of_heat": 10.5}, {"branch": 2, "at": "q = (1/5, 0, 0)", "equivalent_wavevectors": 6, "frequency_cm-1": 33, "speed_km_per_s": 3.5, "lifetime_ps": 27, "percent_of_heat": 10.2}, {"branch": 1, "at": "q = (1/5, 1/5, 0)", "equivalent_wavevectors": 12, "frequency_cm-1": 46, "speed_km_per_s": 3.4, "lifetime_ps": 15, "percent_of_heat": 9.2}, {"branch": 3, "at": "q = (1/5, 1/5, 0)", "equivalent_wavevectors": 12, "frequency_cm-1": 85, "speed_km_per_s": 5.8, "lifetime_ps": 4.7, "percent_of_heat": 8.2}, {"branch": 2, "at": "q = (1/5, 1/5, 0)", "equivalent_wavevectors": 12, "frequency_cm-1": 49, "speed_km_per_s": 3.6, "lifetime_ps": 8.7, "percent_of_heat": 6.0}, {"branch": 2, "at": "q = (2/5, 1/5, 1/5)", "equivalent_wavevectors": 24, "frequency_cm-1": 78, "speed_km_per_s": 2.9, "lifetime_ps": 3.8, "percent_of_heat": 2.4}, {"branch": 1, "at": "q = (2/5, 1/5, 1/5)", "equivalent_wavevectors": 24, "frequency_cm-1": 77, "speed_km_per_s": 2.9, "lifetime_ps": 3.7, "percent_of_heat": 2.3}], "heat_capacity_weighted_anharmonic_linewidth_percent_of_frequency": 3.9, "cubic_forces_at_classical_thermal_displacements_percent_of_harmonic": 21, "four_phonon_percent_of_heat_carrying_phonons_scattering": 8, "tunnelling_percent_of_conductivity": 24}, "structure": {"origin_choice": 2, "cell": {"a": 7.458}, "sites": [["Ca", "2a", 0.25, 0.25, 0.25], ["Cu", "6d", 0.25, 0.75, 0.75], ["Ga", "4b", 0, 0, 0], ["Ta", "4c", 0.5, 0.5, 0.5], ["O", "24h", 0.0539, 0.5731, 0.7496]], "relaxed_in": "r²SCAN", "starting_structure": "a calculated one from the Open Quantum Materials Database"}, "ground_state": {"method": "r²SCAN", "program": "dft", "energy_above_hull_meV_per_atom": 47, "magnetic_order": "antiferromagnetic"}, "notes_on_the_results": {"notes": ["The conductivity would be 7% higher without four-phonon scattering, and unchanged in the relaxation-time approximation.", "Our own correction for the longest sound waves, which phono3py's mesh samples poorly, gives 17% of the conductivity.", "The grains' walls are taken to scatter every phonon. The conductivity in grains includes 0.94 W/(m K) of tunnelling, which was calculated again with the walls' scattering added to the modes' widths.", "Tunnelling isn't calculated again for the mean values without four-phonon scattering and with one isotope of each element, but is held at 0.94 W/(m K).", "By the fitted force constants, the lowest optical mode at Γ is 90 cm⁻¹, with 65% of its kinetic energy on Ta, 15% on Ca and 11% on O; and the lowest mode of the waves that double the cell, at X, is 73 cm⁻¹, moving the atoms mostly across the wavevector, with 53% of its kinetic energy on Ta, 16% on Cu, 15% on O and 14% on Ga. A mode can be low because its atoms are heavy, so these shares needn't show which atom is held most loosely.", "A separate calculation of its harmonic spectrum, by frozen waves, found no imaginary mode at its own wavevectors.", "The remaining notes are on the crystal's structure and ground state.", "Without a U, the gap in r²SCAN of a compound with moments on an open d shell can be several times too narrow."]}, "run_times": {"this_property": ["Drawing of randomly displaced supercells: 3 s on 4 vCPUs (AMD EPYC).", "r²SCAN single point, 40 runs (spin-polarised): from 41 s (120 atoms, 6 k-points) to 7.3 min (200 atoms, 12 k-points) on 16 vCPUs (Intel Xeon), summing to 79 min.", "PBEsol+U single point, 2 runs (40 atoms, 3×3×3 k-mesh, spin-polarised): 33 to 34 s each on 4 vCPUs (Intel Xeon).", "PBEsol+U single point (40 atoms, 5×5×5 k-mesh, spin-polarised): 26 s on 16 vCPUs (Intel Xeon).", "PBEsol+U search for the lowest filling of the orbitals (40 atoms, 2×2×2 k-mesh, spin-polarised, light settings): 48 s on 4 vCPUs (Intel Xeon).", "PBEsol+U relaxation (40 atoms, 3×3×3 k-mesh, spin-polarised, 4 steps): 18 s on 16 vCPUs (Intel Xeon).", "PBEsol+U single point with band energies, 2 runs (40 atoms, 5×5×5 k-mesh, spin-polarised): 26 s (bands at 4 k-points) and 31 s (bands at 16 k-points) on 16 vCPUs (Intel Xeon).", "PBEsol+U DFPT permittivity and Born charges with their ground state (40 atoms, 54 k-points, further k-points of its own for the field's response, spin-polarised): 2.1 min on 16 vCPUs (Intel Xeon).", "phono3py and FourPhonon, phonon Boltzmann transport with three-phonon scattering and randomly sampled four-phonon processes, after a fit of force constants to given forces (40 atoms, 125 three-phonon q-points): 2.7 min on 16 vCPUs (AMD EPYC).", "Together these used 23 vCPU-hours."]}}